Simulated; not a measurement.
{"formula": "RbGaPo2", "space_group": "I4/mcm", "property": "refractive index and optical absorption", "method": {"name": "r²SCAN with spin–orbit coupling, by independent particles, with the shift that would give HSE06's gap without the coupling, and without excitons, local fields or phonons", "program": "dft", "known_error": "In our tests it missed 15 measured gaps of compounds of Tl, Pb or Bi by 0.4 eV on average, mostly too low, and eight refractive indices were 4% too high."}, "notes": ["Each transition is smeared by 0.1 eV, which limits how well an onset is placed.", "The remaining notes are on the crystal's structure and ground state.", "Nearly all the compounds of Po from which the hull is built are copies of like elements' compounds, so a missing competing phase is likelier than usual.", "The ground state's two gaps alone don't show whether spin–orbit coupling has inverted the bands.", "Without spin–orbit coupling, the gap in r²SCAN+rVV10 of a compound of Pb, Bi or Po can be far wider than the real one, as it is in PbTe and Bi₂Te₃.", "With spin–orbit coupling a gap in r²SCAN+rVV10 is usually too narrow, unless the bands are inverted, so it needn't be nearer the real one than the gap without."], "caution": "Some of these results are doubtful; see the notes after them.", "values": {"refractive_index_at_long_wavelengths": 3.01, "electronic_permittivity": 9.05, "refractive_index_at_589_nm": 3.13, "refractive_index_at_589_nm_by_polarisation": {"across c": 2.78, "along c": 3.72}, "birefringence_at_long_wavelengths": 0.507, "birefringence_at_589_nm": 0.943, "abbe_number": null, "onset_of_direct_absorption_at_1_per_μm_eV": 1.49, "onset_above_band_gap_eV": 1.05, "onset_of_direct_absorption_at_10_per_μm_eV": 1.71, "direct_absorption_at_589_nm_per_μm": 34, "efficiency_of_an_ideal_solar_cell_0.5_μm_thick_by_direct_absorption_percent": 4.7}, "structure": {"cell": {"a": 8.926, "c": 7.195}, "sites": [["Rb", "4a", 0, 0, 0.25], ["Ga", "4b", 0, 0.5, 0.25], ["Po", "8h", 0.1652, 0.6652, 0]], "relaxed_in": "r²SCAN+rVV10", "starting_structure": "a guess, made by putting other elements into another crystal's structure, with its cell estimated from like compounds, by learned potentials and a fit to DFT's volumes"}, "ground_state": {"method": "r²SCAN+rVV10", "program": "dft", "energy_above_hull_meV_per_atom": 0, "magnetic_order": "none"}, "notes_on_the_results": {"notes": ["Every transition is moved up by 0.39 eV, which without the coupling would make the least direct gap 1.38 eV, as in HSE06. The coupling leaves r²SCAN's least direct gap as it is. It narrows r²SCAN's band gap by 0.60 eV, and the same change turns the 1.04 eV in HSE06 into 0.44 eV.", "The absorption at 589 nm is rough: near that height above the edge, a sum on this k-mesh without the coupling is up to 70% off the converged absorption. The absorption that is given below without the coupling is the converged one.", "The polarisations' onsets lie close together: their spread, from where one reaches 1 per μm to where all do, is 0.06 eV.", "Up to 8 eV, the mean ε₂, smoothed by 0.1 eV, has peaks of 10 at 2.0 eV, 8.3 at 4.0 eV and 8.9 at 5.4 eV.", "Light of 589 nm lies above the direct gap, so the index there is the real part of a complex one, which we haven't tested and which can change fast with the wavelength. The mean index doesn't rise from 656 nm to 486, where it is 3.96 and 3.01, so it has no Abbe number.", "Sunlight (AM1.5G) offers 66.8 mA/cm² above the band gap of 0.44 eV, of which a film 500 nm thick on a mirror, with no reflection at its front, absorbs 30.3 by direct transitions. With only the radiative loss of a perfect absorber with that gap, a film's efficiency would be 4.7%. With so indirect a gap a real film also absorbs with a phonon's help, as silicon does, and could be far more efficient.", "Without the coupling, by the same functional and shift, absorption would reach 1 per μm at 1.97 eV, which is 0.93 eV above its band gap of 1.04 eV; the spread between polarisations would be 0.14 eV; at 589 nm the absorption would be 2.9 per μm and the index 3.69; a film's efficiency would be 10.8%."]}, "run_times": {"this_property": ["r²SCAN single point, 2 runs (8 atoms): 6 s (32 k-points) and 11 s (192 k-points) on 4 vCPUs (AMD EPYC).", "r²SCAN single point with band energies, 2 runs (8 atoms, 96 k-points): 9 s (bands at 10 k-points) and 30 s (bands at 51 k-points) on 4 vCPUs.", "HSE06 single point with band energies (8 atoms, 45 k-points, bands at 4 k-points): 50 s on 16 vCPUs (Intel Xeon).", "r²SCAN+SOC single point with band energies (8 atoms, 45 k-points, with a search for the band edges over many further k-points): 2.5 min on 16 vCPUs (Intel Xeon).", "r²SCAN+SOC ground state and band symmetries (8 atoms, 4×4×4 k-mesh): 64 s on 16 vCPUs (Intel Xeon).", "r²SCAN+SOC single point with independent-particle optics (8 atoms, 6×6×6 k-mesh, 18×18×18 k-mesh for the optics, 100 empty bands): 30 min on 32 vCPUs (AMD EPYC).", "r²SCAN single point with independent-particle optics (8 atoms, 6×6×6 k-mesh, 18×18×18 k-mesh for the optics, 50 empty bands): 2.5 min on 16 vCPUs (AMD EPYC).", "r²SCAN single point with independent-particle optics (8 atoms, 5×5×5 k-mesh, 50 empty bands, k·p interpolation between the k-points): 3.8 min on 4 vCPUs (AMD EPYC).", "Together these used 18 vCPU-hours."]}}